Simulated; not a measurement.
{"series": "Core levels after adsorption of O3 on hydroxylated crystalline oxides", "what_changes": "the oxide", "about": "These values are gathered from the members' own records, and the series may have further members that aren't given here. A pair of members is compared in the methods that have both. The methods disagree on it if two put it in opposite orders, each by more than any stated margin, and it's otherwise too close to tell if one is within that margin. Signs are counted likewise. A percentage is null where the mean size is within the margin. Agreement between methods doesn't show that they're right.", "quantities": [{"quantity": "shift from the substrate's own line, of a surface atom that the species has changed, in eV", "methods_and_checks": ["Plane-wave PAW DFT in VASP 6.6.1, as the difference of total energies with and without a core hole, corrected on a surface for the hole's periodic images. Each functional takes the same structure, which r²SCAN+rVV10 in our DFT code relaxed, mostly from a learned potential's proposal. Each element's binding energies are tied to one measured line, so the functionals' agreement on their size shows little, and it's their changes between members that test them. The runs have a frozen core, and on our test molecules r²SCAN's 2p shifts of Al, Si, P and S were on average 6 to 7% larger than all-electron PySCF's, by up to 0.6 eV, and some metals' were off by as large a share or more. A small shift whose initial- and final-state parts nearly cancel can be off by a larger one. A member with unlike atoms of an element gives the sort that its note names. Unless the quantity names an element, that atom can be of another element from one member to the next, as the one that binds comes first. Outside metals each face has its own zero, its vacuum level, so a change of binding energy between faces includes that of their potentials, and spectra wouldn't show it as it stands. Members can differ in their site and coverage, and their own records have the known errors."], "members": [{"member": "hydroxylated anatase TiO₂(001), with 4.7 terminal OH per nm²", "note": "2p3/2 of surface Ti bonded to 5 O, and to O of the species", "r²SCAN": -0.03, "HSE06": -0.08, "PBEsol": 0.0}, {"member": "hydroxylated monoclinic HfO₂(-111), with 2.3 terminal OH and 2.3 bridging OH per nm²", "note": "4f7/2 of surface Hf bonded to 6 O, and to O of the species; its sort is unchecked against measurements", "r²SCAN": 0.39, "HSE06": 0.48, "PBEsol": 0.35}], "agreement": {"margin": 0.1, "all methods": {"on_each_member's_sign": {"agree": 1, "disagree": 0, "too_close_to_tell": 1}, "on_each_pair's_order": {"agree": 1, "disagree": 0}}, "HSE06 against r²SCAN": {"on_each_member's_sign": {"agree": 1, "disagree": 0, "too_close_to_tell": 1}, "on_each_pair's_order": {"agree": 1, "disagree": 0}, "mean_difference": 0.02, "mean_absolute_difference_as_percent_of_the_mean_size": 33.3, "mean_absolute_difference_in_changes_between_members_as_percent_of_their_mean_size": 33.3}, "PBEsol against r²SCAN": {"on_each_member's_sign": {"agree": 1, "disagree": 0, "too_close_to_tell": 1}, "on_each_pair's_order": {"agree": 1, "disagree": 0}, "mean_difference": -0.005, "mean_absolute_difference_as_percent_of_the_mean_size": 16.7, "mean_absolute_difference_in_changes_between_members_as_percent_of_their_mean_size": 16.7}}}]}